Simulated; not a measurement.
{"formula": "SrCa3Ge2", "space_group": "Pmc2_1", "property": "point defect", "of": {"defect": "interstitial Sr"}, "method": {"name": "r²SCAN supercell at one k-point, searched from several starting structures in PBEsol, corrected for its size, and set against HSE06's band edges", "program": "VASP 6.6.1, with our DFT code for the band edges and the permittivity, and pydefect 0.10.1 for the correction"}, "notes": ["Charges from +2 to 0 were calculated, in a supercell of 48 atoms whose images lie 12.0 Å apart. There, at one mean-value k-point, away from Γ, VASP relaxed eleven defect structures with PBEsol, and then, with r²SCAN, the best at each charge that the defect held. A relaxation stops, often at its first step in the second functional, once it is predicted to gain under 4 meV more in the first or 8 meV in the second, and that gain is counted. One that runs out of steps may have up to 50 meV left. The size correction (after Kumagai and Oba) uses a static permittivity of 23 to 26 by axis.", "Only its likeliest places were calculated, so a lower one may have been missed. Only the nearest neighbours are listed, so longer bonds may be left out."], "values": {"host_band_gap_eV": 0.82, "stable_charges": [2, 1, 0], "further_charges_may_be_stable": true, "transition_levels": [{"charges": "+2/+1", "above_valence_band_eV": 0.79, "below_conduction_band_eV": 0.02, "kind": "shallow donor"}, {"charges": "+1/0", "above_valence_band_eV": 0.81, "below_conduction_band_eV": 0.01, "kind": "shallow donor"}], "formation_energy_with_fermi_level_at_valence_band_top_eV": {"+2": 1.33, "+1": 2.12, "0": 2.93}, "formation_energy_with_fermi_level_in_mid_gap_eV": 2.15, "growth_for_these_energies": {"favours_the_defect": "most", "chemical_potentials_from_elements_at_0_K_eV": {"Sr": -0.01}, "in_equilibrium_with": ["the phases into which the crystal would decompose, in its place", "elemental Ca", "solid Ca₂Ge from the Materials Project", "solid SrCaGe from the Materials Project"]}, "opposite_growth": {"chemical_potentials_from_elements_at_0_K_eV": {"Sr": -0.67}, "in_equilibrium_with": ["the phases into which the crystal would decompose, in its place", "solid SrCaGe from the Materials Project", "solid CaGe from the Materials Project"], "adds_to_formation_energy_eV": 0.66}}, "structure": {"cell": {"a": 4.894, "b": 9.051, "c": 7.909}, "sites": [["Sr", "2a", 0, 0.071, 0], ["Ca", "2a", 0, 0.33, 0.3693], ["Ca", "2b", 0.5, 0.1798, 0.6684], ["Ca", "2b", 0.5, 0.4262, 0.0429], ["Ge", "2a", 0, 0.3563, 0.7557], ["Ge", "2b", 0.5, 0.1489, 0.2795]], "relaxed_in": "r²SCAN", "starting_structure": "a calculated one from the Alexandria database"}, "ground_state": {"method": "r²SCAN", "program": "our DFT code", "energy_above_hull_meV_per_atom": 6, "magnetic_order": "none"}, "notes_on_the_results": {"notes": ["Aligned by the mean electrostatic potential, HSE06's valence-band top lies 0.09 eV below r²SCAN's, and its conduction-band bottom 0.04 eV above r²SCAN's, whose gap is 0.69 eV with the supercell's settings. Unless it is said below, a deep level stays put while those edges move, so its depth changes by that edge's shift.", "The level (+2/+1) is shallow: no deeper state of its electron was found by a search that began in PBEsol, and a hydrogen-like model with a calculated band mass of 0.28 free-electron masses binds it by roughly 0.025 eV. The level (+1/0) is shallow: no deeper state of its electron was found by a search that began in PBEsol, and a hydrogen-like model with a calculated band mass of 0.28 free-electron masses binds it by under 0.01 eV.", "At a charge of +2, it has 6 Ca at 3.15 to 3.81 Å, 5 Ge at 3.19 to 3.79 Å and 1 Sr at 3.97 Å, and one Ca atom has moved 2.7 Å away from it.", "These energies put the crystal 6 meV per atom above its competing phases of other formulas, which is within the functional's error, so it is taken as level with them, which narrows the chemical potentials' range or fixes them. From its element at 0 K, whatever else that would form, it costs 0.01 eV less.", "No run was made at a negative charge, since the search stops where PBEsol shows no level of the defect's own for more electrons, so such a state isn't ruled out. At a charge of +2, four of the structures began with this Sr exchanged with a nearby Ca. Low-lying results were relaxed at neighbouring charges too. The promising ones were relaxed with r²SCAN too, and were to count only where they lay over 0.05 eV below the best other structure. In VASP's runs with r²SCAN, those led to a lower structure than the rest of the search did, by 0.46 eV at +2. At +2 this Sr has taken the place of one Ca, and lies 0.46 Å from that site. So the defect is there really Sr on Ca's site, with an interstitial Ca 3.15 Å away. At +2 that Ca has 2 Ca at 2.77 to 3.12 Å, 4 Ge at 2.85 to 3.20 Å and 2 Sr at 3.03 to 3.15 Å. No barrier between the forms was calculated, so a higher one may persist, with other levels. With a shallow or a trapped carrier, the defect keeps the form that it has at the charge which binds that carrier. The distortions that might trap a carrier at +2 were sought only on the Sr and the atoms nearest it, which needn't include the displaced Ca. Once this Sr has the site of one Ca, and that atom lies about 3.9 Å away or more, the two are taken as separate defects, and aren't counted here. Those may together cost less.", "Where this defect's charge is +2, an atom has left its site, or a carrier lies some way off, so the defect has no clear centre. The size correction's point charge is then put at whichever of several places, among the defect's parts, makes the correction largest. One point charge describes so extended a defect only roughly, so that energy and its levels are less sure.", "The remaining notes are on the crystal's structure and ground state.", "At its size, the gap in r²SCAN is typically 20 to 40% too narrow, by our tests, and can be under half the real one."], "on_the_method": {"known_error": "This sort of defect wasn't checked systematically, but donors' levels deeper than 0.1 eV were 0.4 eV from measured ones on average, and anion vacancies' 0.6 eV; formation energies were 0.5 eV off for Schottky and Frenkel pairs, nearly all in halides, and a like calculation of neutral oxygen vacancies was 0.8 eV off."}}, "run_times": {"this_property": ["Our DFT code, r²SCAN single point (12 atoms, 45 k-points): 31 s on 4 vCPUs (Intel Xeon).", "Our DFT code, HSE06 single point with band energies (12 atoms, 54 k-points, bands at 2 k-points): 3.1 min on 16 vCPUs (AMD EPYC).", "Our DFT code, r²SCAN single point with band energies (12 atoms, 72 k-points, bands at 4 k-points): 28 s on 4 vCPUs (Intel Xeon).", "Our DFT code, r²SCAN DFPT Γ-point phonons, permittivity and Born charges with their ground state (12 atoms, 108 k-points, further k-points of its own for the field's response): 2.1 min on 16 vCPUs (AMD EPYC).", "pydefect, finite-size charge corrections, 11 runs: 2 to 4 s each on 4 vCPUs, summing to 29 s.", "Its runs, timed or not, include those on the perfect crystal, and any on an element, but not those behind its hull of competing phases."]}}